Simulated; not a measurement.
{"formula": "RbZn(SO4)Cl", "space_group": "P2_1/c", "property": "band gap under pressure", "method": {"name": "r²SCAN, from cells of slightly less and more volume with the shape and atoms relaxed, at 0 K", "program": "dft", "known_error": "In our tests of r²SCAN on nine mostly stiff crystals without moments, the gap's dE/d ln V was on average 1.0 eV from the measured one and its dE/dP 7 meV per GPa, though a soft crystal's error per GPa can be many times that."}, "notes": ["The remaining notes are on the crystal's structure and ground state.", "The gap in r²SCAN is typically 20 to 30% too narrow, by our tests."], "structure": {"cell": {"a": 7.265, "b": 9.65, "c": 8.388, "beta": 95.95}, "sites": [["Rb", "4e", 0.138, 0.0783, 0.3033], ["Zn", "4e", 0.4058, 0.696, 0.457], ["S", "4e", 0.3974, 0.0712, 0.7347], ["Cl", "4e", 0.1252, 0.6835, 0.5289], ["O", "4e", 0.2147, 0.0575, 0.6496], ["O", "4e", 0.3888, 0.1683, 0.8729], ["O", "4e", 0.4757, 0.5641, 0.2955], ["O", "4e", 0.465, 0.6234, 0.8712]], "relaxed_in": "r²SCAN", "starting_structure": "a measured one from the Crystallography Open Database"}, "values": {"gap_slope_with_pressure_meV_per_GPa": 83.5, "gap_slope_with_log_volume_eV": -1.53, "least_direct_gap_slope_with_log_volume_eV": -1.93, "hydrostatic_bulk_modulus_GPa": 18.4}, "ground_state": {"method": "r²SCAN", "program": "dft", "energy_above_hull_meV_per_atom": 0, "band_gap_eV": 5.44, "magnetic_order": "none"}, "notes_on_the_results": {"notes": ["With 2% less and more volume (steps of 0.02 in ln V), and the shape and atoms relaxed, the pressure changes by +0.36 and −0.37 GPa, which is a bulk modulus of 18.4 GPa. Each 1% of volume changes a by 0.32%, b by 0.18% and c by 0.56%, and the angles too.", "The r²SCAN gap changes by +30 meV when squeezed and by −32 meV when stretched, so dE/d ln V is −1.53 eV and dE/dP is 83.5 meV per GPa.", "The least direct gap changes by +40 meV when squeezed and by −38 meV when stretched, so its dE/d ln V is −1.93 eV and its dE/dP is 105.3 meV per GPa."]}, "run_times": {"this_property": ["r²SCAN relaxation in a fixed cell, 9 runs (32 atoms, 72 k-points): from 35 s (6 steps) to 1.8 min (7 steps) on 16 vCPUs, summing to 8.0 min.", "r²SCAN single point with band energies, 3 runs (32 atoms, 16 k-points, bands at 40 k-points): 14 to 23 s each on 16 vCPUs (AMD EPYC), summing to 55 s.", "Together these used 2.4 vCPU-hours."]}}